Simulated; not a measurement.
{"formula": "C8H13NO3S", "space_group": "P2_1", "property": "Bader charges", "method": {"name": "r²SCAN+rVV10, with Bader's analysis of the density", "program": "our DFT code", "known_error": "In our tests on over 100 crystals, our DFT code's and VASP's mean charges of an element differed by 0.01 e in the median, and by about 0.3 e at most, in perchlorates, where our DFT code's match a calculation with all the electrons."}, "notes": ["Sites are numbered by element in the order of the structure's list, and are given only where an element's atoms differ by 0.05 e or more.", "A Bader charge is not an oxidation state: in a salt it's usually smaller, and in an alloy it also counts how the atoms share the space.", "Our own script averages the atoms' charges, and gives any maximum of the density on a bond between two like atoms of a non-metal or metalloid to those atoms.", "The remaining notes are on the crystal's structure and ground state.", "In a crystal of molecules, the gap in r²SCAN+rVV10 was typically 35 to 45% narrower than by G₀W₀ in our tests."], "values": {"mean_charges_e": {"C": 0.14, "H": 0.03, "O": -1.33, "N": -1.35, "S": 3.77}, "charges_of_unlike_sites_e": {"C1": 0.0, "C2": 0.0, "C3": 0.4, "C4": 0.35, "C5": 0.06, "C6": -0.01, "C7": 0.32, "C8": 0.0, "H1": 0.02, "H2": 0.0, "H3": 0.07, "H4": 0.02, "H5": 0.12, "H6": 0.04, "H7": 0.02, "H8": 0.03, "H9": 0.04, "H10": 0.01, "H11": 0.0, "H12": 0.04, "H13": 0.04, "O1": -1.38, "O2": -1.23, "O3": -1.38}, "mean_basin_volumes_Å3": {"C": 7.6, "H": 6.4, "O": 16.7, "N": 10.7, "S": 4.3}}, "structure": {"cell": {"a": 6.084, "b": 8.856, "c": 7.946, "beta": 93.56}, "sites": [["C", "2a", 0.0365, 0, 0.2017], ["C", "2a", 0.035, 0.3698, 0.9196], ["C", "2a", 0.0976, 0.6282, 0.535], ["C", "2a", 0.1587, 0.5404, 0.6953], ["C", "2a", 0.2861, 0.3533, 0.9258], ["C", "2a", 0.3406, 0.6132, 0.8096], ["C", "2a", 0.3554, 0.2973, 0.7551], ["C", "2a", 0.3911, 0.5081, 0.9628], ["H", "2a", 0.0157, 0.8918, 0.9532], ["H", "2a", 0.0424, 0.7638, 0.1236], ["H", "2a", 0.0614, 0.0918, 0.5222], ["H", "2a", 0.0831, 0.1008, 0.1332], ["H", "2a", 0.1034, 0.7496, 0.5512], ["H", "2a", 0.1769, 0.9679, 0.2862], ["H", "2a", 0.2859, 0.7248, 0.8483], ["H", "2a", 0.3056, 0.1802, 0.7314], ["H", "2a", 0.3411, 0.2725, 0.0228], ["H", "2a", 0.3243, 0.5544, 0.0765], ["H", "2a", 0.4311, 0.9959, 0.0109], ["H", "2a", 0.4861, 0.6308, 0.7383], ["H", "2a", 0.4655, 0.8039, 0.2518], ["O", "2a", 0.2465, 0.3273, 0.3192], ["O", "2a", 0.268, 0.5919, 0.4194], ["O", "2a", 0.4123, 0.9252, 0.544], ["N", "2a", 0.2421, 0.396, 0.6271], ["S", "2a", 0.3508, 0.4233, 0.446]], "relaxed_in": "r²SCAN+rVV10", "starting_structure": "a measured one from the Crystallography Open Database"}, "ground_state": {"method": "r²SCAN+rVV10", "program": "our DFT code", "energy_above_hull_meV_per_atom": 196, "magnetic_order": "none"}, "notes_on_the_results": {"notes": ["The basins leave out 2% of the cell, where the density is under 0.001 electrons per bohr³.", "The remaining notes are on the crystal's structure and ground state.", "Its volume ends 5% smaller than in the measured structure from which it began. The calculation leaves out thermal and zero-point expansion."]}, "run_times": {"this_property": ["Our DFT code, r²SCAN+rVV10 single point with Bader charges (52 atoms, 90 k-points): 35 s on 16 vCPUs (AMD EPYC)."]}}